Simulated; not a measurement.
{"formula": "K3Mo2Br9", "space_group": "P6_3/m", "property": "electric field gradients and quadrupole couplings", "method": {"name": "r²SCAN+U+rVV10 (U = 2.7 eV on Mo)", "program": "dft", "known_error": "In our tests on 74 crystals, none a known magnet or with a U, 83 quadrupole couplings lay typically 10% from the measured ones, but small ones can be far off, and in four salts with nearly degenerate d orbitals Fe's Mössbauer splittings were mostly 1.6 to 3 times too large."}, "notes": ["The gradients are for atoms at rest. Vzz is the tensor's principal value of largest size. A coupling is the size of eQVzz/h, for the isotope's tabulated quadrupole moment Q (Stone, IAEA, INDC(NDS)-0833, 2021). A site's number counts its element's sites in the structure's order.", "The gradients are those of the magnetic state, whose order, uneven filling of the orbitals or slight distortion can give a site a gradient or an asymmetry that the structure's symmetry forbids. Where it makes a site's atoms differ, the largest is given. An NQR line leaves out the hyperfine field of that order, which would split it.", "The remaining notes are on the crystal's structure and ground state.", "r²SCAN+U+rVV10 can choose the wrong magnetic order, or give one to a crystal that really has none."], "caution": "Some of these results are doubtful; see the notes after them.", "values": {"sites": {"K1": {"Vzz_1e21_V_per_m2": 0.123, "asymmetry": 0.03, "isotope": "39K", "quadrupole_coupling_size_MHz": 0.179, "highest_NQR_line_MHz": 0.09}, "K2": {"Vzz_1e21_V_per_m2": 0.89, "asymmetry": 0.01, "isotope": "39K", "quadrupole_coupling_size_MHz": 1.3, "highest_NQR_line_MHz": 0.651}, "Mo": {"Vzz_1e21_V_per_m2": -0.037, "asymmetry": 0.91, "isotope": "95Mo", "quadrupole_coupling_size_MHz": 0.02, "highest_NQR_line_MHz": 0.005}, "Br1": {"Vzz_1e21_V_per_m2": -20.1, "asymmetry": 0.49, "Vzz_axis": "at right angles to c", "isotope": "79Br", "quadrupole_coupling_size_MHz": 150, "highest_NQR_line_MHz": 78.0}, "Br2": {"Vzz_1e21_V_per_m2": 24.5, "asymmetry": 0.06, "Vzz_axis": "towards a neighbouring Mo", "isotope": "79Br", "quadrupole_coupling_size_MHz": 183, "highest_NQR_line_MHz": 91.7}}}, "structure": {"cell": {"a": 7.373, "c": 18.609}, "sites": [["K", "2a", 0, 0, 0.25], ["K", "4f", "1/3", "2/3", 0.0567], ["Mo", "4f", "1/3", "2/3", 0.6623], ["Br", "6h", -0.0044, 0.4497, 0.25], ["Br", "12i", 0.1146, 0.3366, 0.5868]], "relaxed_in": "r²SCAN+U+rVV10 (U = 2.7 eV on Mo)", "starting_structure": "a measured one from the Crystallography Open Database"}, "ground_state": {"method": "r²SCAN+U+rVV10", "program": "dft", "energy_above_hull_meV_per_atom": 0, "magnetic_order": "antiferromagnetic"}, "notes_on_the_results": {"notes": ["By Löwdin's projections, Br1's p orbital along the axis of Vzz holds 1.93 electrons, and the two across it 1.75 each on average; Br2's p orbital along the axis of Vzz holds 1.66 electrons, and the two across it 1.92 each on average. These counts move charge from anions to cations, so they compare only between sites with like neighbours, and to about 0.03 electron. In our tests such counts followed large changes of a gradient, but not always those of about 10%.", "Where the asymmetry is near 1, Vzz's sign and axis say little.", "The remaining notes are on the crystal's structure and ground state.", "The gap in r²SCAN+U+rVV10 may be too narrow, but a U on Mo or W can also open a gap in a crystal that is really a metal.", "A U works against bonds between atoms of Mo or W, and favours moments in their place: in our tests with r²SCAN, it removed the pairs of MoO₂'s measured structure, and took the real La₂Mo₂O₇ from 9 to 67 meV per atom above the hull. Here such atoms have moments and lie near enough to bond, so those moments, the structure and any gap may be false, and the crystal may seem more stable than it is."]}, "run_times": {"this_property": ["r²SCAN+U+rVV10 single point with electric field gradients (56 atoms, 24 k-points, spin-polarised): 2.7 min on 16 vCPUs (AMD EPYC).", "r²SCAN+U+rVV10 single point (56 atoms, 24 k-points, spin-polarised): 2.9 min on 16 vCPUs (AMD EPYC).", "Together these used 90 vCPU-minutes."]}}